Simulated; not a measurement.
{"formula": "MgS2", "space_group": "Pa-3", "property": "lattice thermal conductivity", "of": {"temperature_K": 600}, "method": {"name": "the phonons' Boltzmann equation with three-phonon, four-phonon and isotope scattering, and wave-like tunnelling between branches, on forces from r²SCAN", "program": "The DFT code, phono3py 4.13 and FourPhonon 1.3, with our own scripts for the force constants", "known_error": "In our test of r²SCAN near 300 K on 44 crystals that are bonded in three dimensions, it lay typically 13% above single crystals' measured values and 50% above polycrystals', and one in ten was off by a factor of 2."}, "notes": ["The conductivity is a mean over directions, for the perfect lattice as it is at 0 K, whether or not that survives to this temperature.", "The force constants were fitted to the forces in 62 randomly displaced supercells, with Born charges found by perturbation theory with r²SCAN.", "The strongest bonds set the cubic forces' share, which says little of a loosely held atom.", "The carriers' medians are weighted by the heat that each mode carries, and that of the free path needn't be the product of the other two. These medians follow whichever modes still carry the heat, so more scattering can raise them.", "Branches are counted from the lowest at each wavevector.", "The phonons' mesh has 729 wavevectors, and a listed mode's share of the heat is that of all its equivalent wavevectors together. The modes nearest Γ also stand for the longer waves that the mesh misses, so their shares, and those of the lowest frequencies, depend on the mesh.", "Tunnelling between branches is in the conductivity, and is left out of the shares of the heat and of the medians.", "Wavevectors q are in the reciprocal axes of the conventional cell.", "The remaining notes are on the crystal's structure and ground state.", "The gap in r²SCAN is typically 20 to 30% too narrow, by our tests."], "structure": {"cell": {"a": 6.108}, "sites": [["Mg", "4a", 0, 0, 0], ["S", "8c", 0.4011, 0.4011, 0.4011]], "relaxed_in": "r²SCAN", "starting_structure": "a calculated one from the Alexandria database"}, "values": {"conductivity_W_per_m_K": 5.4, "isotopically_pure_conductivity_W_per_m_K": 5.5, "conductivity_in_100_nm_grains_W_per_m_K": 4.4, "frequency_below_which_heat_is_carried_in_100_nm_grains_cm-1": {"50%": 111, "90%": 218}, "percent_of_heat_by_the_lowest_three_branches_in_100_nm_grains": 57, "lattice_thermal_diffusivity_mm2_per_s": 2.6, "isochoric_heat_capacity_MJ_per_m3_K": 2.11, "heat_carriers": {"median_free_path_nm": 15, "median_speed_km_per_s": 3.3, "median_lifetime_ps": 4.4, "percent_of_heat_capacity_that_carries_half_the_heat": 2.2}, "frequency_below_which_heat_is_carried_cm-1": {"50%": 96, "90%": 211}, "percent_of_heat_by_frequency_cm-1": {"0 to 25": 5, "25 to 50": 10, "50 to 75": 22, "75 to 100": 16, "100 to 125": 13, "125 to 150": 10, "150 to 175": 6, "175 to 200": 5, "200 to 225": 6, "225 to 250": 4, "over 250": 3}, "percent_of_heat_by_branch": {"1": 28, "2": 16, "3": 21, "4": 4, "5": 3, "6": 2, "7 to 36": 26}, "modes_that_carry_the_most_heat": [{"branch": 3, "at": "q = (1/9, 1/9, 0)", "equivalent_wavevectors": 12, "frequency_cm-1": 58, "speed_km_per_s": 6.6, "lifetime_ps": 11, "percent_of_heat": 4.5}, {"branch": 1, "at": "q = (1/9, 1/9, 0)", "equivalent_wavevectors": 12, "frequency_cm-1": 34, "speed_km_per_s": 3.9, "lifetime_ps": 24, "percent_of_heat": 3.5}, {"branch": 1, "at": "q = (1/9, 0, 0)", "equivalent_wavevectors": 6, "frequency_cm-1": 24, "speed_km_per_s": 3.9, "lifetime_ps": 34, "percent_of_heat": 2.9}, {"branch": 3, "at": "q = (1/9, 1/9, 1/9)", "equivalent_wavevectors": 8, "frequency_cm-1": 71, "speed_km_per_s": 6.5, "lifetime_ps": 12, "percent_of_heat": 2.7}, {"branch": 2, "at": "q = (1/9, 0, 0)", "equivalent_wavevectors": 6, "frequency_cm-1": 24, "speed_km_per_s": 3.9, "lifetime_ps": 32, "percent_of_heat": 2.6}, {"branch": 3, "at": "q = (1/9, 0, 0)", "equivalent_wavevectors": 6, "frequency_cm-1": 42, "speed_km_per_s": 6.9, "lifetime_ps": 9.9, "percent_of_heat": 2.5}, {"branch": 3, "at": "q = (2/9, 1/9, 1/9)", "equivalent_wavevectors": 24, "frequency_cm-1": 98, "speed_km_per_s": 6.0, "lifetime_ps": 4.8, "percent_of_heat": 2.5}, {"branch": 1, "at": "q = (2/9, 1/9, 0)", "equivalent_wavevectors": 12, "frequency_cm-1": 53, "speed_km_per_s": 3.7, "lifetime_ps": 18, "percent_of_heat": 1.8}], "heat_capacity_weighted_anharmonic_linewidth_percent_of_frequency": 3.3, "that_linewidth_without_four_phonon_scattering_percent": 1.5, "cubic_forces_at_classical_thermal_displacements_percent_of_harmonic": 26, "four_phonon_percent_of_heat_carrying_phonons_scattering": 14, "tunnelling_percent_of_conductivity": 8}, "ground_state": {"method": "r²SCAN", "program": "dft", "energy_above_hull_meV_per_atom": 5, "magnetic_order": "none"}, "notes_on_the_results": {"notes": ["The conductivity would be 17% higher without four-phonon scattering, and 1% higher in the relaxation-time approximation.", "Our own correction for the longest sound waves, which phono3py's mesh samples poorly, gives 8% of the conductivity.", "The grains' walls are taken to scatter every phonon. The conductivity in grains includes 0.42 W/(m K) of tunnelling, which was calculated again with the walls' scattering added to the modes' widths.", "Tunnelling isn't calculated again for the mean values without four-phonon scattering and with one isotope of each element, but is held at 0.42 W/(m K).", "By the fitted force constants, the lowest optical mode at Γ is 126 cm⁻¹, with 62% of its kinetic energy on S and 38% on Mg; and the lowest mode of the waves that double the cell, at X, is 94 cm⁻¹, moving the atoms mostly across the wavevector, with 70% of its kinetic energy on S and 30% on Mg. A mode can be low because its atoms are heavy, so these shares needn't show which atom is held most loosely.", "A separate calculation of its harmonic spectrum, by frozen waves, found no imaginary mode at its own wavevectors."]}, "run_times": {"this_property": ["Drawing of randomly displaced supercells: 1 s on 4 vCPUs (AMD EPYC).", "r²SCAN single point, 54 runs: from 5 s (48 atoms, 2×2×2 k-mesh) to 19 s (60 atoms, 18 k-points) on 16 vCPUs (AMD EPYC), summing to 8.5 min.", "r²SCAN single point, 12 runs: from 12 s (36 atoms, 2×2×2 k-mesh) to 18 s (48 atoms, 6 k-points) on 4 vCPUs (AMD EPYC), summing to 2.9 min.", "r²SCAN DFPT permittivity and Born charges with their ground state (12 atoms, 5×5×5 k-mesh, further k-points of its own for the field's response): 11 s on 16 vCPUs (AMD EPYC).", "phono3py and FourPhonon, phonon Boltzmann transport with three-phonon scattering and randomly sampled four-phonon processes, after a fit of force constants to given forces (12 atoms, 729 three-phonon q-points): 93 s on 16 vCPUs (AMD EPYC).", "Together these used 2.9 vCPU-hours."]}}